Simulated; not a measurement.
{"formula": "Li2S", "space_group": "Fm-3m", "property": "relaxed structure and ground state", "method": {"name": "AM05", "program": "VASP 6.6.1", "in_general": "The crystal is relaxed with density functional theory in VASP, a plane-wave PAW code, using AM05, a GGA functional, with spin. DFT starts from a learned potential's guess (PET-MAD or PET-OMat) where that lies near the starting structure, and from the starting structure too where the guess goes far. A few collinear magnetic orders are tried wherever a moment survives, and the relaxation keeps the starting symmetry unless such an order lowers it. All this is at 0 K, for perfectly ordered crystals, without zero-point energy, spin–orbit coupling, a Hubbard U or long-range dispersion forces. VASP gives the energies, forces and stresses, and our own optimiser moves the atoms and the cell, with the stress corrected for the finite cutoff."}, "structure": {"cell": {"a": 5.685}, "sites": [["Li", "8c", 0.25, 0.25, 0.25], ["S", "4a", 0, 0, 0]], "relaxed_in": "AM05", "starting_structure": "a measured one from the Crystallography Open Database", "before_relaxation": {"space_group": "Fm-3m", "cell": {"a": 5.723}, "sites": [["Li", "8c", 0.25, 0.25, 0.25], ["S", "4a", 0, 0, 0]]}}, "values": {"volume_Å3_per_atom": 15.31, "density_g_per_cm3": 1.66, "band_gap_eV": 3.33, "least_direct_gap_eV": 4.27, "magnetic_order": "none"}, "measured": ["Measured at an unlisted temperature: a = 5.723 Å (Solid State Ionics, Proc. Symp. A2 Int. Conf. Adv. Mater. 1991, 325, 1992; COD 1539542). The relaxed volume is 2.0% smaller."], "notes_on_the_results": {"notes": ["Relaxed Li₂S: space group Fm-3m, 3 atoms in the primitive cell, 15.31 Å³ per atom, 1.66 g/cm³", "Neighbours: Li has 4 S at 2.46 Å [LiS₄ tetrahedron]. S has 8 Li at 2.46 Å [SLi₈ cube]. The shortest Li–Li distance is 2.84 Å.", "Elemental S couldn't be calculated in AM05, so there is no formation energy.", "Magnetism: no moments survive from a start with parallel spins.", "Band gap (AM05): 3.33 eV, indirect, from Γ to X. The least direct gap is 4.27 eV, at Γ."]}, "run_times": {"this_calculation": ["VASP, AM05 single point, 2 runs (3 atoms): 6 s (432 k-points) and 9 s (5×5×5 k-mesh, spin-polarised, light settings) on 16 vCPUs (Intel Xeon).", "The learned potential PET-OMat, finite-difference Hessian to precondition DFT's relaxation (3 atoms): 8 s on 4 vCPUs (Intel Xeon).", "VASP, AM05 relaxation (3 atoms, 5×5×5 k-mesh, 3 steps): 12 s on 16 vCPUs (AMD EPYC).", "VASP, AM05 single point with band energies (3 atoms, 6×6×6 k-mesh, bands at 56 k-points): 10 s on 16 vCPUs (AMD EPYC).", "Together these used 10 vCPU-minutes."]}}